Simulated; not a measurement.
{"formula": "LiErS2", "space_group": "R-3m", "property": "refractive index and optical absorption", "method": {"name": "r²SCAN by independent particles, moved to HSE06's gap, without excitons, local fields, phonons or spin–orbit coupling", "program": "our DFT code"}, "notes": ["The 4f electrons of Er are held in the core, so every transition from or to them is missing, and the real crystal can absorb light below these onsets.", "The onsets share the error of HSE06's gap. In our tests on six semiconductors with 4f electrons in the core, HSE06's gap was narrower than the measured one, mostly an edge of absorption, by 0.35 eV on average and by up to 0.6.", "Coordinates of k are in the reciprocal axes of the conventional cell.", "The remaining notes are on the crystal's structure and ground state.", "Er is calculated as trivalent, with its 4f electrons held in the core, so their moment and levels are left out. Its PAW file is pslibrary's, regenerated with an added f projector that was set by agreement with VASP.", "The gap in r²SCAN is usually too narrow, but the 4f levels that are left out, above all Pr's and Tb's, can really lie inside a wide gap, and make the real one narrower still."], "caution": "The crystal's structure or ground state is in some doubt; see the notes after the results.", "structure": {"cell": {"a": 3.865, "c": 18.463}, "sites": [["Li", "3a", 0, 0, 0], ["Er", "3b", 0, 0, 0.5], ["S", "6c", 0, 0, 0.2493]], "relaxed_in": "r²SCAN", "starting_structure": "a calculated one from the Materials Project"}, "values": {"refractive_index_at_long_wavelengths": 2.31, "electronic_permittivity": 5.33, "refractive_index_at_589_nm": 2.41, "refractive_index_at_589_nm_by_polarisation": {"across c": 2.45, "along c": 2.34}, "birefringence_at_long_wavelengths": 0.092, "birefringence_at_589_nm": 0.113, "abbe_number": 17, "onset_of_direct_absorption_at_1_per_μm_eV": 4.08, "onset_above_band_gap_eV": 1.16, "onset_of_direct_absorption_at_10_per_μm_eV": 4.11, "direct_absorption_at_589_nm_per_μm": 0, "efficiency_of_an_ideal_solar_cell_0.5_μm_thick_by_direct_absorption_percent": 0.0}, "ground_state": {"method": "r²SCAN", "program": "our DFT code", "energy_above_hull_meV_per_atom": 0, "magnetic_order_without_4f_moments": "none"}, "notes_on_the_results": {"notes": ["Every transition is moved up by 0.60 eV, which makes the least direct gap 4.08 eV, as in HSE06. The band gap in HSE06 is 2.92 eV, and without phonons nothing is absorbed between the two.", "The transition across r²SCAN's least direct gap, at the zone-boundary point k = (0, 0.5, 1), is allowed: its Kane energy 2|p|²/m is 2.35 eV, as a mean over polarisations (1.2 across c and 4.7 along c). Another strong transition lies only 0.13 eV higher, and isn't counted.", "Up to 11 eV, the mean ε₂, smoothed, has peaks of 9.8 at 4.8 eV and 9.8 at 7.2 eV.", "Sunlight (AM1.5G) offers 2.3 mA/cm² above the band gap of 2.92 eV, of which a film 500 nm thick on a mirror, with no reflection at its front, absorbs 0.0 by direct transitions. With only the radiative loss of a perfect absorber with that gap, a film's efficiency would be 0.0%. With so indirect a gap a real film also absorbs with a phonon's help, as silicon does, and could be far more efficient.", "The remaining notes are on the crystal's structure and ground state.", "Only estimates put some other structures of this formula higher, so one may still be lower. They rest partly on a stored DFT result in VASP's r²SCAN, shifted by a fit to the scale of our DFT code's r²SCAN, and partly on a structure that a learned potential relaxed, and DFT didn't."], "on_the_method": {"known_error": "We have no test with 4f electrons held in the core, and in our tests on 54 other crystals with direct gaps over 1.2 eV, it missed the refractive index measured below the gap by 3% on average."}}, "run_times": {"this_property": ["Our DFT code, HSE06 single point with band energies (4 atoms, 108 k-points, bands at 2 k-points): 47 s on 16 vCPUs (Intel Xeon).", "Our DFT code, r²SCAN single point with independent-particle optics, 2 runs (4 atoms, 196 k-points): 4 s (1 k-point for the optics, 14 empty bands) and 23 s (22 empty bands) on 4 vCPUs (AMD EPYC).", "Together these used 14 vCPU-minutes."]}}